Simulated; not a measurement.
{"formula": "Ac3MnAlS7", "space_group": "P6_3", "property": "altermagnetism and spin splitting", "method": {"name": "r²SCAN", "program": "dft", "known_error": "Its classing of a given order agreed with a second analysis for all 137 antiferromagnets in our tests, and r²SCAN overstated the largest splitting by 40% in the one metal that we set against photoemission (Yang et al., arXiv:2405.12575)."}, "notes": ["These values belong to the calculated collinear order, which may well not be the real one, and another order would have others.", "The remaining notes are on the crystal's structure and ground state.", "r²SCAN can choose the wrong magnetic order, or give one to a crystal that really has none."], "caution": "Some of these results are doubtful; see the notes after them.", "values": {"is_altermagnet": true, "largest_spin_moment_within_a_sphere_μB": 4.3, "wave_type": "g", "mean_splitting_in_the_top_1_eV_of_filled_states_eV": 0.014, "mean_splitting_in_the_bottom_1_eV_of_empty_states_eV": 0.014, "largest_splitting_in_those_filled_states_eV": 0.075, "is_clearly_below_other_sorts_of_order": false, "best_other_order_less_best_altermagnet_meV_per_magnetic_atom": 0.1}, "structure": {"cell": {"a": 10.643, "c": 6.07}, "sites": [["Mn", "2a", 0, 0, 0], ["Al", "2b", "1/3", "2/3", 0.1556], ["Ac", "6c", 0.1309, 0.3736, 0.7344], ["S", "2b", "1/3", "2/3", 0.5202], ["S", "6c", 0.0793, 0.2273, 0.2546], ["S", "6c", 0.1105, 0.5911, 0.0153]], "relaxed_in": "r²SCAN", "starting_structure": "a guess, made by putting other elements into another crystal's structure, and relaxing or resizing it with learned potentials"}, "ground_state": {"method": "r²SCAN", "program": "dft", "energy_above_hull_meV_per_atom": 0, "magnetic_order": "antiferromagnetic"}, "notes_on_the_results": {"notes": ["In the calculated order, spins are opposed in all of the Mn–Mn pairs at 3.04 Å. The real crystal's pattern can be another.", "It is an altermagnet, of g-wave type. No translation or inversion takes one spin's atoms to the other's, but a sixfold screw rotation does. So the two spins' bands are split, with a sign that changes across four surfaces through Γ. Of the orders that were searched, the best that isn't an altermagnet lies within 0.5 meV per Mn of it, which is too close to rank. That compares the best order of each sort on the structure and k-points of the search's rougher runs, and so leaves out what each gains by relaxing. The two oppose about the same shares of the near pairs of spins, so a list of orders by those shares may show them as one. An order that alternates from cell to cell is no altermagnet. For each of the 3 distinct ways to double the cell, the one that is most like this order was also run, with no atom moved from this order's own relaxed structure. The lowest of those, which alternates across the (100) planes, lies within 0.5 meV per Mn of it, which is too close to rank. The energy that is given for the best other order counts the lowest of the doubled cells too.", "The splittings leave out spin–orbit coupling, and are between each band and the same band of the other spin at its k-point. A mean splitting is over a mesh of 251 k-points that is skewed to keep off the planes where symmetry allows no splitting. The largest splitting found in the top 1 eV of the filled states is 0.075 eV, between −0.10 and −0.02 eV from the valence top, at a point near k = (0.3, 0.32, 0.28). Bands are paired in order of energy, which understates a splitting where they cross. Here k is in the reciprocal axes of the conventional cell.", "The remaining notes are on the crystal's structure and ground state.", "Without a U, the gap in r²SCAN of a compound with moments on an open d shell can be several times too narrow."]}, "run_times": {"this_property": ["r²SCAN single point with band energies (24 atoms, 96 k-points, bands at 125 k-points, spin-polarised): 6.3 min on 16 vCPUs (Intel Xeon).", "r²SCAN single point, 3 runs (48 atoms, 48 k-points, spin-polarised): 1.9 to 6.8 min each on 16 vCPUs, summing to 14 min.", "Together these used 5.4 vCPU-hours."]}}